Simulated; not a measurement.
{"formula": "Ta2Te3Se", "space_group": "P-6m2", "property": "band gap", "method": {"name": "HSE06, without phonons or spin–orbit coupling", "program": "dft", "known_error": "In our tests HSE06 left no gap in two magnets that are measured to have one of about 1 eV or more."}, "notes": ["The calculation keeps the crystal's symmetry, so it could miss a gap that needs orbitals or charges to order, or atoms to pair.", "Spin–orbit coupling, which is left out, can open a gap in a partly filled 4d or 5d shell.", "An atomic sphere holds only a third to three quarters of a 4d or 5d ion's spin.", "The remaining notes are on the crystal's structure and ground state.", "The magnetic orders were compared without spin–orbit coupling, which is strong on Ta, and can change which is lowest.", "r²SCAN+rVV10 can give a metal moments that are too large, or that the real one lacks, and can choose the wrong order."], "caution": "The crystal's structure or ground state is in some doubt; see the notes after the results.", "structure": {"cell": {"a": 3.621, "c": 27.703}, "sites": [["Ta", "1a", 0, 0, 0], ["Ta", "1b", 0, 0, 0.5], ["Ta", "2h", "1/3", "2/3", 0.2435], ["Te", "2g", 0, 0, 0.177], ["Te", "2g", 0, 0, 0.3101], ["Te", "2h", "1/3", "2/3", 0.4335], ["Se", "2h", "1/3", "2/3", 0.0583]], "relaxed_in": "r²SCAN+rVV10", "starting_structure": "a calculated one from the Alexandria database"}, "values": {"band_gap_eV": 0.0, "sizes_of_the_largest_moments_within_atomic_spheres_μB": {"Ta": 0.53}}, "ground_state": {"method": "r²SCAN+rVV10", "program": "dft", "energy_above_hull_meV_per_atom": 38, "band_gap_eV": 0.0, "band_gap_with_spin_orbit_eV": 0.0, "magnetic_order": "ferromagnetic", "kind_of_order_is_decided_in_this_method": false}, "notes_on_the_results": {"notes": ["Neither spin has a gap at the Fermi level in HSE06.", "The remaining notes are on the crystal's structure and ground state.", "The crystal's relaxation began in space group P3m1 with 12 atoms in the primitive cell, and ended within 0.03 Å of the higher symmetry of space group P-6m2.", "The magnetic order is undecided, since the lowest states are too close to rank with confidence.", "The Ta ions lie on a symmetry axis and, by a rough count from the net moment, may have their d level partly filled, and no run started from a Jahn–Teller distortion that alternates from ion to ion. So r²SCAN+rVV10 could have missed a gap that needs such a distortion, or an order of the orbitals or charges.", "Spin–orbit coupling takes the ground state's density of states at the Fermi level from 0.43 to 0.63 per eV per atom. So large a change may come from a sharp peak, and is then unreliable."]}, "run_times": {"this_property": ["HSE06 single point with band energies (12 atoms, 64 k-points, bands at 7 k-points, spin-polarised): 4.2 min on 16 vCPUs (AMD EPYC).", "HSE06 single point with band energies (12 atoms, 64 k-points, bands at 7 k-points, spin-polarised): 2.8 min on 32 vCPUs (AMD EPYC).", "PBEsol+U single point, 4 runs (12 atoms, 16 k-points, spin-polarised): 12 to 30 s each on 4 vCPUs (Intel Xeon), summing to 85 s.", "PBEsol+U search for the lowest filling of the orbitals (12 atoms, 16 k-points, spin-polarised, light settings): 2.6 min on 4 vCPUs (Intel Xeon).", "Together these used 2.9 vCPU-hours."]}}